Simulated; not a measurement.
{"formula": "ScVGe", "space_group": "I4/mmm", "property": "electric field gradients and quadrupole couplings", "method": {"name": "r²SCAN", "program": "dft", "known_error": "In our tests on 74 crystals, none a known magnet or with a U, 83 quadrupole couplings lay typically 10% from the measured ones, but small ones can be far off, and in four salts with nearly degenerate d orbitals Fe's Mössbauer splittings were mostly 1.6 to 3 times too large."}, "notes": ["The gradients are for atoms at rest. Vzz is the tensor's principal value of largest size. A coupling is the size of eQVzz/h, for the isotope's tabulated quadrupole moment Q (Stone, IAEA, INDC(NDS)-0833, 2021).", "The gradients are those of the magnetic state, whose order, uneven filling of the orbitals or slight distortion can give a site a gradient or an asymmetry that the structure's symmetry forbids. Where it makes a site's atoms differ, the largest is given. An NQR line leaves out the hyperfine field of that order, which would split it.", "The remaining notes are on the crystal's structure and ground state.", "r²SCAN can give a metal moments that are too large, or that the real one lacks, and can choose the wrong order.", "r²SCAN's large moments on V made several metals' volumes over 5% too large in our tests."], "caution": "Some of these results are doubtful; see the notes after them.", "structure": {"cell": {"a": 3.858, "c": 14.304}, "sites": [["Sc", "4e", 0, 0, 0.1692], ["V", "4c", 0, 0.5, 0], ["Ge", "4e", 0, 0, 0.3696]], "relaxed_in": "r²SCAN", "starting_structure": "a calculated one, made by putting other elements into a structure from the Materials Project or the Crystallography Open Database and relaxing it with the learned potential PET-OMat"}, "values": {"sites": {"Sc": {"Vzz_1e21_V_per_m2": -1.15, "asymmetry": 0.0, "isotope": "45Sc", "quadrupole_coupling_size_MHz": 6.11, "highest_NQR_line_MHz": 1.31}, "V": {"Vzz_1e21_V_per_m2": 0.4, "asymmetry": 0.03, "Vzz_axis": "along c", "isotope": "51V", "quadrupole_coupling_size_MHz": 0.505, "highest_NQR_line_MHz": 0.108}, "Ge": {"Vzz_1e21_V_per_m2": -0.05, "asymmetry": 0.0, "isotope": "73Ge", "quadrupole_coupling_size_MHz": 0.222, "highest_NQR_line_MHz": 0.037}}}, "ground_state": {"method": "r²SCAN", "program": "dft", "energy_above_hull_meV_per_atom": 0, "magnetic_order": "antiferromagnetic"}, "notes_on_the_results": {"notes": ["At V, a coarser mesh of k-points changes the gradient by 7%.", "By Löwdin's projections, V's d orbitals hold 3.90 electrons, and dxy + dx²−y² − (dxz + dyz)/2 − dz² is +0.06, with z along the axis of Vzz. These counts move charge from anions to cations, so they compare only between sites with like neighbours, and to about 0.03 electron. A positive imbalance makes Vzz more positive, but uneven p orbitals, which aren't counted, often outweigh it.", "At Sc and Ge, a coarser mesh of k-points may change the gradient by up to a quarter, or by 0.04 × 10²¹ V/m² where it is small."]}, "run_times": {"this_property": ["r²SCAN single point with electric field gradients, 2 runs (12 atoms, spin-polarised): 14 s (400 k-points) and 20 s (864 k-points) on 16 vCPUs (AMD EPYC).", "r²SCAN single point (12 atoms, 400 k-points, spin-polarised): 20 s on 16 vCPUs (AMD EPYC).", "Together these used 14 vCPU-minutes."]}}